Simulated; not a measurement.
{"formula": "YMgNi2In4", "space_group": "Amm2", "property": "orbital make-up of the electronic states", "method": {"name": "r²SCAN, with Löwdin's projections of the states", "program": "our DFT code", "known_error": "In our tests on 61 crystals, our DFT code and VASP agreed within 0.05 eV on a centre and 1 point on a share nine times in ten, but another choice of orbitals often changes a share by 10 to 60% of itself, and typically moves a centre by 0.1 eV, or by 0.3 for an early metal's d and 0.7 for a metal's p."}, "notes": ["Our DFT code projects the states on free atoms' orbitals, made orthogonal by Löwdin's method, and our own script averages over energy, so counts and shares are approximate.", "A shell's centre is the mean energy of the middle 80% of its filled states, over all its element's atoms, and its marks are the means around their 10% and 90% points. Its count includes its share of the bonds, so a formally empty shell has one too.", "Energies are from the Fermi level, and states are counted down to −12 eV, or −17 for Y 4d, In 5s and In 5p. A shell may have gaps between its marks, so its centre is a mean and needn't be a level. Weight in a distant band can pull a mark far out, and the centre too.", "Densities of states are of both spins, and are converged to about 5%, except beside narrow peaks and in dips. Those at the Fermi level are averaged over about 0.1 eV, so beside a steep edge they take in its tail.", "The rest of the states lies in shells that aren't named, such as most elements' outer s, or in no orbital, as between the atoms. Most metals' empty p shells aren't projected on, so their neighbours' counts and shares take in part of that weight.", "The d shell of Y is wide enough to take in part of the neighbours' states, so its weight in the filled states and at the Fermi level can be too high.", "These states are calculated without spin–orbit coupling, which would split In 5p."], "structure": {"cell": {"a": 7.396, "b": 4.248, "c": 10.134}, "sites": [["Y", "2a", 0, 0, 0], ["Mg", "2b", 0.5, 0, 0.1261], ["Ni", "2a", 0, 0, 0.2801], ["Ni", "2b", 0.5, 0, 0.8536], ["In", "4c", 0.2063, 0, 0.7078], ["In", "4c", 0.3041, 0, 0.4171]], "relaxed_in": "r²SCAN", "starting_structure": "a calculated one from the Open Quantum Materials Database"}, "values": {"filled_shells": {"Y 4d": {"electrons_per_atom": 2.2, "centre_eV": -2.36, "lower_mark_eV": -6.2, "upper_mark_eV": -0.3}, "Ni 3d": {"electrons_per_atom": 9.0, "centre_eV": -1.7, "lower_mark_eV": -2.6, "upper_mark_eV": -1.0}, "In 5s": {"electrons_per_atom": 1.1, "centre_eV": -5.99, "lower_mark_eV": -8.7, "upper_mark_eV": -2.0}, "In 5p": {"electrons_per_atom": 2.4, "centre_eV": -3.11, "lower_mark_eV": -7.0, "upper_mark_eV": -0.6}}, "states_at_the_fermi_level_per_eV_per_atom": 0.41, "mean_states_per_eV_per_atom_in_ranges_from_the_fermi_level": {"−1.5 to 0 eV": 0.77, "−0.3 to 0 eV": 0.44, "0 to 0.3 eV": 0.38, "0 to 1.5 eV": 0.33}, "shares_at_the_fermi_level_percent": {"In 5p": 40, "Ni 3d": 24, "Y 4d": 21, "In 5s": 6, "the rest": 10}, "states_at_the_fermi_level_per_eV_per_atom_of_its_element": {"Y 4d": 0.67, "Ni 3d": 0.39, "In 5s": 0.045, "In 5p": 0.32}}, "ground_state": {"method": "r²SCAN", "program": "our DFT code", "energy_above_hull_meV_per_atom": 14, "magnetic_order": "none"}, "notes_on_the_results": {"notes": ["Within 1.5 eV of the Fermi level the density of states, per eV and atom and averaged over about 0.1 eV, is highest (2.39) at the lower end of that range. Within 1.5 eV of the Fermi level it is lowest (0.29) at +0.65 eV."]}, "run_times": {"this_property": ["Our DFT code, r²SCAN single point with density of states (8 atoms, 405 k-points, 2,601-point k-mesh for the density of states): 50 s on 16 vCPUs (AMD EPYC)."]}}